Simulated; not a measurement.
{"formula": "Ba6HfO8", "space_group": "Fm-3m", "property": "effective masses", "method": {"name": "r²SCAN without spin–orbit coupling or phonons, as the bare bands' conductivity masses, averaged over each edge's carriers at 300 K", "program": "The DFT code and BoltzTraP2 26.3.1", "known_error": "In our tests against HSE06 with spin–orbit coupling, r²SCAN's mean masses were 8% off for the electrons of 12 semiconductors and 13% off for the holes of nine, which were mostly too light."}, "notes": ["The distance to the next band is the least at one k-point, among the states within 0.1 eV of the edge.", "The remaining notes are on the crystal's structure and ground state.", "The gap in r²SCAN is typically 20 to 30% too narrow, by our tests."], "structure": {"cell": {"a": 10.761}, "sites": [["Ba", "24d", 0, 0.25, 0.25], ["Hf", "4a", 0, 0, 0], ["O", "8c", 0.25, 0.25, 0.25], ["O", "24e", 0.1992, 0, 0]], "relaxed_in": "r²SCAN", "starting_structure": "a calculated one from the Alexandria database"}, "values": {"electron_mass_mₑ": 0.64, "electron_density_of_states_mass_mₑ": 0.62, "effective_density_of_conduction_states_at_300_K_per_cm3": 1.2e+19, "conduction_bottom_at": "Γ", "distance_to_the_next_conduction_band_eV": 0.27, "hole_mass_mₑ": 1.8, "hole_density_of_states_mass_mₑ": 4.4, "effective_density_of_valence_states_at_300_K_per_cm3": 2.3e+20, "valence_top_at": "Γ", "distance_to_the_next_valence_band_eV": 0.0}, "ground_state": {"method": "r²SCAN", "program": "dft", "energy_above_hull_meV_per_atom": 67, "magnetic_order": "none"}, "notes_on_the_results": {"notes": ["Three bands meet at the valence top."]}, "run_times": {"this_property": ["r²SCAN single point with band energies, 3 runs (15 atoms, 3×3×3 k-mesh): from 8 s (bands at 1 k-point) to 11 s (bands at 15 k-points) on 4 vCPUs (AMD EPYC), summing to 29 s.", "r²SCAN single point with band energies, 4 runs (15 atoms, 3×3×3 k-mesh): from 9 s (bands at 84 k-points) to 22 s (bands at 320 k-points) on 16 vCPUs (AMD EPYC), summing to 59 s.", "BoltzTraP2, band interpolation and Boltzmann transport (15 atoms, 13 bands, 269 irreducible k-points): 11 s on 4 vCPUs (AMD EPYC).", "Together these used 18 vCPU-minutes."]}}